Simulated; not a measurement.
{"formula": "TiFe4Rh", "space_group": "F-43m", "property": "electric field gradients and quadrupole couplings", "method": {"name": "r²SCAN", "program": "dft", "known_error": "In our tests on 74 crystals, none a known magnet or with a U, 83 quadrupole couplings lay typically 10% from the measured ones, but small ones can be far off, and in four salts with nearly degenerate d orbitals Fe's Mössbauer splittings were mostly 1.6 to 3 times too large."}, "notes": ["The gradients are for atoms at rest. Vzz is the tensor's principal value of largest size.", "The gradients are those of the magnetic state, whose order, uneven filling of the orbitals or slight distortion can give a site a gradient or an asymmetry that the structure's symmetry forbids. Where it makes a site's atoms differ, the largest is given.", "The remaining notes are on the crystal's structure and ground state.", "r²SCAN puts the magnetic metals Cr, Fe and Co too low in energy beside many of their compounds, so one that has been made can seem unstable, most of all where that element is among its competing phases.", "r²SCAN can give a metal moments that are too large, or that the real one lacks, and can choose the wrong order."], "caution": "The crystal's structure or ground state is in some doubt; see the notes after the results.", "structure": {"cell": {"a": 6.777}, "sites": [["Ti", "4a", 0, 0, 0], ["Fe", "16e", 0.6248, 0.6248, 0.6248], ["Rh", "4c", 0.25, 0.25, 0.25]], "relaxed_in": "r²SCAN", "starting_structure": "a calculated one from the Alexandria database"}, "values": {"sites": {"Ti": {"Vzz_1e21_V_per_m2": 0.0}, "Fe": {"Vzz_1e21_V_per_m2": -6.06, "asymmetry": 0.0, "Vzz_axis": "along ⟨111⟩"}, "Rh": {"Vzz_1e21_V_per_m2": 0.0}}}, "ground_state": {"method": "r²SCAN", "program": "dft", "energy_above_hull_meV_per_atom": 113, "magnetic_order": "ferrimagnetic"}, "notes_on_the_results": {"notes": ["Among the atoms of Fe, Vzz lies along 4 different directions.", "By Löwdin's projections, Fe's d orbitals hold 6.75 electrons, and dxy + dx²−y² − (dxz + dyz)/2 − dz² is −0.13, with z along the axis of Vzz. These counts move charge from anions to cations, so they compare only between sites with like neighbours, and to about 0.03 electron. A positive imbalance makes Vzz more positive, but uneven p orbitals, which aren't counted, often outweigh it.", "The remaining notes are on the crystal's structure and ground state.", "The ground state leaves out spin–orbit coupling, which is strong on Rh, and can change or remove the moments, and with them the order and any gap."]}, "run_times": {"this_property": ["r²SCAN single point with electric field gradients (6 atoms, 17×17×17 k-mesh, spin-polarised): 36 s on 16 vCPUs (Intel Xeon).", "r²SCAN single point with electric field gradients (6 atoms, 13×13×13 k-mesh, spin-polarised): 69 s on 4 vCPUs (Intel Xeon).", "r²SCAN single point (6 atoms, 11×11×11 k-mesh, spin-polarised): 47 s on 4 vCPUs (Intel Xeon).", "Together these used 17 vCPU-minutes."]}}